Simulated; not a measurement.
{"formula": "TiVSe4", "space_group": "P2/m", "property": "relaxed structure and formation energy", "method": {"name": "r²SCAN+rVV10", "program": "dft", "known_error": "On layered crystals in our tests, it missed measured formation enthalpies by 0.08 eV per atom and volumes by 1.9% on average. Its competing phases and elements may have used any of our builds. Put on one zero, their energies agreed within 0.13 meV per atom in nine of ten, but about one magnetic run in fifty ended in another state."}, "notes": ["A learned potential took the relaxation's first steps, and DFT finished it. No distortion of lower symmetry was looked for, except any that an order of spins or orbitals brings, so the crystal may be unstable against one.", "The hull is built from a list of measured and predicted phases of these elements, in the same method. Most of those were relaxed by a learned potential and then loosely by DFT, which in a few left the potential's cell as it was.", "In our tests the cohesive energies of 22 transition metals missed by 0.4 eV per atom on average, and a compound carries its elements' errors in proportion.", "The states at the Fermi level are averaged over about 0.1 eV.", "A label such as Se1 counts that element's sites, in the structure's order.", "The formation energy is relative to ω-Ti (lower in r²SCAN+rVV10 than its usual form), bcc V and trigonal Se.", "Our list of phases has no other structure of this formula, so none was compared.", "The relaxed crystal is itself among the listed phases, one from the Materials Project.", "Without a U, r²SCAN+rVV10 can turn an insulating sulfide or selenide with moments into a metal, as r²SCAN did GaV₄S₈ in our tests, though most such metals had no gap in HSE06 either.", "r²SCAN+rVV10 can give a metal moments that are too large, or that the real one lacks, and can choose the wrong order."], "values": {"formation_energy_eV_per_atom": -1.069, "energy_above_hull_meV_per_atom": 11, "cohesive_energy_eV_per_atom": 4.51, "band_gap_eV": 0.0, "states_at_fermi_level_per_eV_per_atom": 0.29, "unenhanced_sommerfeld_coefficient_mJ_per_K2_per_mol_of_atoms": 0.69, "density_g_per_cm3": 5.42, "volume_Å3_per_atom": 21.17, "magnetic_order": "ferromagnetic", "kind_of_order_is_decided_in_this_method": true, "net_moment_μB_per_formula_unit": 1.2, "dimensions_of_bonding": 2, "is_polar": false, "nearest_neighbours_Å": {"V–Se": 2.5, "Ti–Se": 2.53}, "neighbours": {"Ti": "6 Se (4 at 2.53 and 2 at 2.54 Å) [TiSe₆ octahedron, angles 86 to 94°]", "V": "6 Se (4 at 2.50 and 2 at 2.53 Å) [VSe₆ octahedron, angles 86 to 94°]", "Se1": "2 V at 2.50 Å and 1 Ti at 2.54 Å", "Se2": "2 Ti at 2.53 Å and 1 V at 2.53 Å"}, "shortest_distances_of_other_pairs_Å": {"Ti–Ti": 3.46, "V–V": 3.46, "Ti–V": 3.48}, "lowest_mixture_of_other_formulas": [{"formula": "TiSe2", "space_group": "P-3m1", "share_of_atoms": 0.5, "formation_energy_eV_per_atom": -1.304, "structure_is_from": "the Materials Project"}, {"formula": "V5Se8", "space_group": "C2/m", "share_of_atoms": 0.374, "formation_energy_eV_per_atom": -0.987, "structure_is_from": "the Materials Project"}, {"formula": "V2Se9", "space_group": "C2/c", "share_of_atoms": 0.126, "formation_energy_eV_per_atom": -0.471, "structure_is_from": "the Materials Project"}], "energy_above_that_mixture_meV_per_atom": 11}, "structure": {"cell": {"a": 6.026, "b": 3.465, "c": 6.085, "beta": 90.24}, "sites": [["Ti", "1a", 0, 0, 0], ["V", "1e", 0.5, 0.5, 0], ["Se", "2m", 0.337, 0, 0.7498], ["Se", "2n", 0.1683, 0.5, 0.254]], "relaxed_in": "r²SCAN+rVV10", "before_relaxation": {"source": "a calculated one from the Materials Project", "space_group": "P2/m", "cell": {"a": 6.061, "b": 3.472, "c": 6.381, "beta": 90.23}, "sites": [["Ti", "1a", 0, 0, 0], ["V", "1e", 0.5, 0.5, 0], ["Se", "2m", 0.3368, 0, 0.7614], ["Se", "2n", 0.1681, 0.5, 0.2427]]}}, "notes_on_the_results": {"notes": ["Through its 6 Se, Ti shares edges with 2 Ti and 4 V. Through its 6 Se, V shares edges with 4 Ti and 2 V.", "The strongest bonds, judged by their lengths, form layers, and the shortest contact between those is Se–Se at 3.62 Å.", "Its electrons could fill whole bands, but these overlap the next by at least 1.38 eV."]}, "run_times": {"relaxation_and_ground_state": ["r²SCAN+rVV10 single point (6 atoms, 72 k-points, spin-polarised): 7 s on 4 vCPUs (AMD EPYC 9R45).", "r²SCAN+rVV10 relaxation (6 atoms, 288 k-points, spin-polarised, 8 steps): 5 s on one H100 GPU.", "r²SCAN+rVV10 relaxation, 2 runs (6 atoms, spin-polarised): 41 s (288 k-points, 5 steps) and 2.2 min (640 k-points, 6 steps) on 4 vCPUs (Intel Xeon).", "r²SCAN+rVV10 single point, 6 runs (6 atoms, light settings): from 11 s (224 k-points) to 18 s (240 k-points, spin-polarised) on 4 vCPUs (AMD EPYC), summing to 95 s.", "r²SCAN+rVV10 single point, 9 runs (spin-polarised, light settings): from 6 s (12 atoms, 112 k-points) to 20 s (24 atoms, 56 k-points) on 16 vCPUs (AMD EPYC), summing to 2.1 min.", "r²SCAN+rVV10 relaxation (12 atoms, 320 k-points, spin-polarised, 4 steps): 25 s on 16 vCPUs (AMD EPYC).", "r²SCAN+rVV10 single point with band energies (6 atoms, 640 k-points, bands at 452 k-points, spin-polarised): 40 s on 4 vCPUs (AMD EPYC 9R45).", "Together these used 61 vCPU-minutes and 5 s of an H100."]}}